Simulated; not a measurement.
{"formula": "NbRhSn", "space_group": "F-43m", "property": "Seebeck coefficient against doping and temperature", "of": {"carriers": "holes"}, "method": {"name": "Boltzmann equation at a constant relaxation time, on HSE06's bands with spin–orbit coupling, as our own script fitted them to its levels and r²SCAN's", "program": "The DFT code and BoltzTraP2 26.3.1", "known_error": "In our tests on 16 doped crystals with gaps under 1 eV in r²SCAN, it missed 66 measured coefficients by 20 μV/K in the median, and nine in ten by under 70."}, "notes": ["BoltzTraP2 interpolated the bands from 233 k-points that symmetry leaves distinct, and misses further points near the edges by about 2 meV.", "In an intermetallic compound of a transition metal, HSE06 can make the gap far too wide.", "Each mass is that of one parabolic band with as many holes and the same conductivity or Seebeck coefficient.", "While one sign of carrier conducts, the coefficient depends on how the relaxation time changes with energy, and not on its length. The second set of values has scattering in proportion to the density of states, which in doped crystals missed measurements by more, nearly always falling short, and sometimes had the wrong sign.", "Doping only moves the Fermi level in the static crystal's bands, which is crude at 10²¹ per cm³. Phonon drag and polarons are left out, and whether the crystal can be so doped or so heated isn't calculated.", "The remaining notes are on the crystal's structure and ground state.", "In an intermetallic compound, boride, carbide or silicide of a transition metal, the gap in r²SCAN can be too wide as well as too narrow."], "caution": "Some of these results are doubtful; see the notes after them.", "structure": {"cell": {"a": 6.165}, "sites": [["Nb", "4a", 0, 0, 0], ["Rh", "4c", 0.25, 0.25, 0.25], ["Sn", "4b", 0.5, 0.5, 0.5]], "relaxed_in": "r²SCAN", "starting_structure": "a calculated one from the Open Quantum Materials Database"}, "values": {"net_doping_per_cm3": [1e+18, 1e+19, 1e+20, 1e+21], "seebeck_coefficient_microvolt_per_K": {"300 K": [560, 365, 197, 115], "600 K": [743, 545, 355, 199], "900 K": [810, 634, 438, 254]}, "seebeck_coefficient_with_scattering_by_density_of_states_microvolt_per_K": {"300 K": [470, 274, 97, -6], "600 K": [595, 397, 206, 54], "900 K": [544, 486, 292, 117]}, "conductivity_over_relaxation_time_1e18_per_ohm_m_s": {"300 K": [0.056, 0.56, 5.3, 41], "600 K": [0.041, 0.41, 4.0, 34], "900 K": [0.031, 0.3, 3.0, 28]}, "undoped_seebeck_coefficient_microvolt_per_K": {"900 K": -294}, "undoped_seebeck_coefficient_with_scattering_by_density_of_states_microvolt_per_K": {"900 K": -675}, "undoped_conductivity_over_relaxation_time_1e18_per_ohm_m_s": {"900 K": 0.0073}, "undoped_carriers_of_each_sign_per_cm3": {"900 K": 6.9e+16}, "fermi_level_below_the_valence_band_top_eV": {"300 K": [-0.1, -0.04, 0.04, 0.15], "600 K": [-0.28, -0.16, -0.04, 0.1], "900 K": [-0.51, -0.33, -0.15, 0.04]}, "conductivity_mass_in_electron_masses": {"300 K": [0.5, 0.51, 0.53, 0.69], "600 K": [0.69, 0.69, 0.71, 0.83], "900 K": [0.93, 0.93, 0.94, 1.0]}, "seebeck_mass_in_electron_masses": {"300 K": [1.7, 1.7, 2.0, 4.3], "600 K": [3.4, 3.5, 3.7, 4.8], "900 K": [4.6, 4.6, 4.7, 5.0]}, "highest_power_factor_over_relaxation_time_1e10_W_per_m_K2_s": {"300 K": 55, "600 K": 140, "900 K": 180}, "doping_at_that_power_factor_per_cm3": {"300 K": 1e+21, "600 K": 1e+21, "900 K": 1e+21}, "seebeck_coefficient_at_that_power_factor_microvolt_per_K": {"300 K": 115, "600 K": 199, "900 K": 254}, "gap_of_these_bands_eV": 1.28}, "ground_state": {"method": "r²SCAN", "program": "dft", "energy_above_hull_meV_per_atom": 0, "magnetic_order": "none"}, "notes_on_the_results": {"notes": ["The bands are r²SCAN's, corrected by a fit to HSE06's own levels at 58 k-points. Near the edges the fit misses a point that is left out of it by about 4 meV, on average.", "The bands have a gap of 1.28 eV, against a gap of 0.85 eV in r²SCAN with spin–orbit coupling.", "Within 0.3 eV of their top, the valence bands have maxima at W (6 valleys, in one spin–orbit branch), at W (6 valleys, in one spin–orbit branch, 0.07 eV lower), at L (4 valleys, 0.13 eV lower), at L (4 valleys, 0.15 eV lower) and further off at other points. Valleys with a barrier of under 15 meV between them count as one. Where the coupling parts the spins, a valley that is named for a point may lie beside it.", "The undoped crystal's own electrons and holes change the coefficient by 10 μV/K or more up to 10¹⁸ per cm³ at 900 K, and the second set's often at heavier doping and lower temperature too. Those values hang on the gap, and on giving electrons and holes the same relaxation time.", "The undoped values hang on the gap, and the coefficient above all on the assumption that electrons and holes have the same relaxation time. At 900 K they hold only for a perfect crystal, since a real one's defects can outnumber so few carriers. At 300 and 600 K the gap is too wide for the sums to give them.", "The highest power factor is sought among the dopings of 10¹⁷ to 10²¹ per cm³ that give the coefficient the carriers' own sign, and leave the Fermi level within 0.5 eV of the gap. At 300, 600 and 900 K it is still rising at one of those limits.", "The remaining notes are on the crystal's structure and ground state.", "Learned potentials relaxed some other structures of this formula and put them higher, and DFT didn't calculate them, so one may still be lower."]}, "run_times": {"this_property": ["r²SCAN+SOC single point with band energies, 5 runs (3 atoms, 6×6×6 k-mesh): from 7 s (bands at 7 k-points) to 18 s (bands at 150 k-points) on 4 vCPUs (AMD EPYC), summing to 59 s.", "Gaussian-process model of a hybrid's correction to the bands, 3 runs: 2 s each on 4 vCPUs (Intel Xeon), summing to 6 s.", "HSE06+SOC single point with band energies, 2 runs (3 atoms, 5×5×5 k-mesh, light settings): 32 s (bands at 20 k-points) and 33 s (bands at 28 k-points) on 16 vCPUs (AMD EPYC).", "BoltzTraP2, band interpolation and Boltzmann transport (3 atoms, 12 bands, 233 irreducible k-points): 27 s on 4 vCPUs (Intel Xeon).", "BoltzTraP2, band interpolation and search for valleys (3 atoms, 12 bands, 233 irreducible k-points): 43 s on 4 vCPUs (Intel Xeon).", "Together these used 26 vCPU-minutes."]}}